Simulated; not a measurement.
{"formula": "ZnS", "space_group": "P6_3mc", "property": "surface energy and band edges", "of": {"face": "(2 1 -3 0)", "termination": "half a plane of Zn2S2, with ZnS at 0.42 Å beneath it as cut"}, "method": {"name": "r²SCAN on a slab, with HSE06 for the band edges that are marked so", "program": "dft", "known_error": "In our tests on ten faces, ionisation energies were on average 0.4 eV off in HSE06 and 0.8 in r²SCAN, and up to 1.1 and 1.7 too low (MgO), and seven faces' affinities 0.3 and 0.4 eV off on average, and up to 0.9 and 1.2; the surface energy is untested."}, "notes": ["The cut leaves half of one plane on each side, and a face that ends in a whole plane can have very different values.", "The cut breaks 11.1 Zn–S (2.33 Å) bonds per nm², for the two new faces together.", "The slab is bare and stoichiometric. A learned potential (PET-OMat) chose its cut and starting positions, from which r²SCAN relaxed it, with its middle held. A reconstruction may have been missed.", "The remaining notes are on the crystal's structure and ground state.", "The gap in r²SCAN is typically 20 to 30% too narrow, by our tests."], "caution": "Some of these results are doubtful; see the notes after them.", "structure": {"cell": {"a": 3.809, "c": 12.466}, "sites": [["Zn", "2a", 0, 0, 0], ["Zn", "2b", "1/3", "2/3", 0.2499], ["S", "2a", 0, 0, 0.1871], ["S", "2b", "1/3", "2/3", 0.4375]], "relaxed_in": "r²SCAN", "starting_structure": "a measured one from the Crystallography Open Database", "slab": {"atoms": 112, "thickness_A": 17.5, "surface_cell": {"a": 10.08, "b": 12.47, "gamma": 90.0}}}, "values": {"surface_energy_J_per_m2": 0.65, "ionisation_energy_eV": 6.3, "electron_affinity_eV": 3.56, "ionisation_energy_hse06_eV": 6.74, "electron_affinity_hse06_eV": 3.33, "gap_at_face_eV": 2.74, "tensile_surface_stress_averaged_over_directions_N_per_m": -0.1, "outer_atoms_move_out_from_slab_middle_A": {"Zn": -0.26, "S": 0.17}}, "measured": ["Measured on ZnS (cubic, F-43m): electron affinity 3.9 eV (298 K).", "Measured on ZnS (zincblende, F-43m): electron affinity 3.9 eV.", "Measured on ZnS (phase not stated): electron affinity 3.9 eV (300 K).", "Measured on ZnS (phase not stated): ionisation energy 7.5 eV.", "Measured on ZnS (phase not stated): ionisation energy 7.5 eV (photothreshold)."], "ground_state": {"method": "r²SCAN", "program": "dft", "energy_above_hull_meV_per_atom": 0, "magnetic_order": "none"}, "notes_on_the_results": {"notes": ["Relaxing forms new Zn–S bonds of 2.30 Å in place of severed ones.", "It moves Zn atoms by up to 1.2 Å, so the values are of a face that has rearranged, and may no longer end as it was cut.", "Another cut of this face gives 0.57 J/m²."]}, "run_times": {"this_property": ["The learned potential PET-OMat, first guess at the structure, which DFT may not use (8 atoms): 11 s on 4 vCPUs (AMD EPYC).", "The learned potential PET-OMat, screening and relaxations of candidate slabs, 3 runs (at most 128 atoms): from 53 s (1 face) to 7.0 min (14 faces) on 16 vCPUs (AMD EPYC), summing to 9.1 min.", "r²SCAN relaxation in a fixed cell, 10 runs (cell with vacuum): from 20 s (48 atoms, 6 k-points, 3 steps) to 97 s (112 atoms, 4 k-points, 6 steps) on 16 vCPUs (AMD EPYC), summing to 7.8 min.", "r²SCAN single point, 10 runs (cell with vacuum): from 17 s (72 atoms, 2 k-points) to 62 s (112 atoms, 4 k-points) on 16 vCPUs (AMD EPYC), summing to 5.7 min.", "r²SCAN single point, 8 runs: from 11 s (8 atoms, 96 k-points) to 61 s (32 atoms, 12 k-points, cell with vacuum) on 4 vCPUs (AMD EPYC), summing to 3.7 min.", "r²SCAN single point with band energies, 5 runs (cell with vacuum): from 69 s (48 atoms, 12 k-points, bands at 21 k-points) to 3.5 min (112 atoms, 4 k-points, bands at 12 k-points) on 16 vCPUs (AMD EPYC), summing to 11 min.", "r²SCAN single point with band energies (8 atoms, 72 k-points, bands at 1 k-point): 7 s on 4 vCPUs (AMD EPYC).", "HSE06 single point (8 atoms, 72 k-points): 18 s on 16 vCPUs (Intel Xeon).", "HSE06 single point, 3 runs (cell with vacuum): from 3.9 min to 4.8 min (both of those: 32 atoms, 4 k-points) on 16 vCPUs (AMD EPYC), summing to 14 min.", "HSE06 single point, 2 runs (72 atoms, 2 k-points, cell with vacuum): 24 to 28 min each on 32 vCPUs (AMD EPYC).", "Together these used 41 vCPU-hours.", "These runs were for 5 cuts of its faces together."]}}